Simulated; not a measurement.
{"formula": "Ca7CuPt2O12", "space_group": "C2", "property": "lattice thermal conductivity", "of": {"temperature_K": 600}, "method": {"name": "the phonons' Boltzmann equation with three-phonon, four-phonon and isotope scattering but none by spins, and wave-like tunnelling between branches, on forces from r²SCAN", "program": "The DFT code, phono3py 4.13 and FourPhonon 1.3, with our own scripts for the force constants", "known_error": "In our test of r²SCAN near 300 K on 7 crystals with such strongly damped phonons, it was typically a factor of 1.4 from the measured value, and mostly too low. None of those was a metal or a magnet, or held hydrogen."}, "notes": ["The conductivity is a mean over directions, for the perfect lattice as it is at 0 K, whether or not that survives to this temperature.", "The force constants were fitted to the forces in 142 randomly displaced supercells, with Born charges found by perturbation theory with PBEsol+U, on the crystal as relaxed in that, with a U of 7 eV on Cu.", "The forces are those of the ferromagnetic state that was calculated, at 0 K. Heat that the spins carry is left out, and so is their scattering of phonons. That scattering would lower the lattice's part, above all where the spins are disordered. In our test at 300 K, MnF₂, MnO and MnTe, and NiO and Fe₂O₃ with a U, came out at 0.7 to 1.4 times their measured conductivities, but Cr₂O₃ at 3.4 times.", "The strongest bonds set the cubic forces' share, which says little of a loosely held atom.", "The carriers' medians are weighted by the heat that each mode carries, and that of the free path needn't be the product of the other two. These medians follow whichever modes still carry the heat, so more scattering can raise them.", "Branches are counted from the lowest at each wavevector.", "The phonons' mesh has 250 wavevectors, and a listed mode's share of the heat is that of all its equivalent wavevectors together. The modes nearest Γ also stand for the longer waves that the mesh misses, so their shares, and those of the lowest frequencies, depend on the mesh. The four-phonon rates are sampled at random, so the lifetime and share of a mode that is scattered mostly that way can be far off.", "Tunnelling between branches is in the conductivity, and is left out of the shares of the heat and of the medians.", "The grains' walls are taken to scatter every phonon. The values by axis within one grain have the bulk crystal's tunnelling.", "An element's sites are numbered in the order in which the structure lists them.", "The heat capacity and the diffusivity too are the vibrations' alone.", "Wavevectors q are in the reciprocal axes of the conventional cell.", "The values leave out spin–orbit coupling.", "The remaining notes are on the crystal's structure and ground state.", "r²SCAN binds monovalent Cu in oxides too weakly against divalent Cu and the metal, by about 0.1 eV for each Cu atom in our test against measurement. So it makes Cu₂O unstable against CuO and Cu, though the real one is stable.", "r²SCAN can choose the wrong magnetic order, or give one to a crystal that really has none."], "caution": "Some of these results are doubtful; see the notes after them.", "values": {"conductivity_W_per_m_K": 1.8, "conductivity_by_axis_W_per_m_K": {"a": 2.0, "b": 1.5, "c": 2.0}, "principal_conductivities_W_per_m_K": [1.5, 1.6, 2.4], "isotopically_pure_conductivity_W_per_m_K": 1.8, "conductivity_in_100_nm_grains_W_per_m_K": 1.7, "conductivity_by_axis_within_one_100_nm_grain_W_per_m_K": {"a": 1.8, "b": 1.4, "c": 1.8}, "frequency_below_which_heat_is_carried_in_100_nm_grains_cm-1": {"50%": 65, "90%": 239}, "percent_of_heat_by_the_lowest_three_branches_in_100_nm_grains": 74, "lattice_thermal_diffusivity_mm2_per_s": 0.58, "isochoric_heat_capacity_MJ_per_m3_K": 3.11, "heat_carriers": {"median_free_path_nm": 9.6, "median_speed_km_per_s": 3.1, "median_lifetime_ps": 2.4, "percent_of_heat_capacity_that_carries_half_the_heat": 0.51}, "frequency_below_which_heat_is_carried_cm-1": {"50%": 62, "90%": 214}, "percent_of_heat_by_frequency_cm-1": {"0 to 50": 38, "50 to 100": 40, "100 to 150": 8, "150 to 200": 3, "200 to 250": 3, "250 to 300": 2, "300 to 350": 1, "350 to 400": 1, "over 400": 5}, "percent_of_heat_by_branch": {"1": 22, "2": 28, "3": 27, "4": 4, "5": 2, "6": 1, "7 to 66": 15}, "modes_that_carry_the_most_heat": [{"branch": 3, "at": "q = (1/5, 0, 0)", "equivalent_wavevectors": 2, "frequency_cm-1": 43, "speed_km_per_s": 6.0, "lifetime_ps": 7.2, "percent_of_heat": 4.5}, {"branch": 3, "at": "q = (1/5, 1/5, 0)", "equivalent_wavevectors": 4, "frequency_cm-1": 59, "speed_km_per_s": 5.3, "lifetime_ps": 3.5, "percent_of_heat": 3.1}, {"branch": 3, "at": "q = (0, 1/5, 0)", "equivalent_wavevectors": 2, "frequency_cm-1": 39, "speed_km_per_s": 5.3, "lifetime_ps": 6.5, "percent_of_heat": 3.1}, {"branch": 2, "at": "q = (0, 0, 1/5)", "equivalent_wavevectors": 2, "frequency_cm-1": 35, "speed_km_per_s": 3.5, "lifetime_ps": 8.1, "percent_of_heat": 2.8}, {"branch": 3, "at": "q = (0, 1/5, 1/5)", "equivalent_wavevectors": 4, "frequency_cm-1": 71, "speed_km_per_s": 5.2, "lifetime_ps": 2.5, "percent_of_heat": 2.6}, {"branch": 3, "at": "q = (0, 0, 1/5)", "equivalent_wavevectors": 2, "frequency_cm-1": 63, "speed_km_per_s": 5.6, "lifetime_ps": 3.0, "percent_of_heat": 2.6}, {"branch": 2, "at": "q = (1/5, 1/5, 0)", "equivalent_wavevectors": 4, "frequency_cm-1": 33, "speed_km_per_s": 3.2, "lifetime_ps": 7.5, "percent_of_heat": 2.5}, {"branch": 2, "at": "q = (1/5, 0, 0)", "equivalent_wavevectors": 2, "frequency_cm-1": 25, "speed_km_per_s": 3.3, "lifetime_ps": 12, "percent_of_heat": 2.3}], "heat_capacity_weighted_anharmonic_linewidth_percent_of_frequency": 5.9, "cubic_forces_at_classical_thermal_displacements_percent_of_harmonic": 22, "four_phonon_percent_of_heat_carrying_phonons_scattering": 15, "tunnelling_percent_of_conductivity": 42}, "structure": {"cell": {"a": 9.145, "b": 9.311, "c": 6.487, "beta": 91.1}, "sites": [["Ca", "2a", 0, 0, 0], ["Ca", "2a", 0, 0.3582, 0], ["Ca", "2b", 0, 0.2104, 0.5], ["Ca", "4c", 0.1808, 0.6836, 0.1341], ["Ca", "4c", 0.1867, 0.5415, 0.6322], ["Cu", "2b", 0, 0.8036, 0.5], ["Pt", "4c", 0.246, 0.8693, 0.75], ["O", "4c", 0.0641, 0.4741, 0.3034], ["O", "4c", 0.0557, 0.7645, 0.793], ["O", "4c", 0.1359, 0.0518, 0.6868], ["O", "4c", 0.1372, 0.1878, 0.1822], ["O", "4c", 0.2131, 0.8038, 0.456], ["O", "4c", 0.2375, 0.4274, 0.9505]], "relaxed_in": "r²SCAN", "starting_structure": "a measured one from the Crystallography Open Database"}, "ground_state": {"method": "r²SCAN", "program": "dft", "energy_above_hull_meV_per_atom": 15, "magnetic_order": "ferromagnetic", "kind_of_order_is_decided_in_this_method": false}, "notes_on_the_results": {"notes": ["The direction of the lowest principal value lies along b.", "The conductivity would be 11% higher without four-phonon scattering, and unchanged in the relaxation-time approximation.", "Our own correction for the longest sound waves, which phono3py's mesh samples poorly, gives 11% of the conductivity.", "Tunnelling isn't calculated again for the mean values without four-phonon scattering, with one isotope of each element and in grains, but is held at 0.76 W/(m K).", "By the fitted force constants, the lowest optical mode at Γ is 104 cm⁻¹, with 36% of its kinetic energy on Ca (13% on Ca3), 26% on O, 20% on Cu and 18% on Pt; and the lowest mode of the waves that double the cell, at q = (1/2, 1/2, 0), is 62 cm⁻¹, with 36% of its kinetic energy on Pt, 27% on O, 19% on Cu and 18% on Ca.", "At 600 K its phonons are strongly damped. Heat then also shifts their frequencies, which is left out, and can change the value by a third or more.", "A separate calculation of its harmonic spectrum, by frozen waves, found no imaginary mode at its own wavevectors.", "The remaining notes are on the crystal's structure and ground state.", "The magnetic order is undecided, since the lowest states are too close to rank with confidence.", "The gap depends on the order: in r²SCAN and on the same k-points, another state, with opposed spins and no net moment, has a gap that is 0.10 eV wider.", "Without a U, the gap in r²SCAN of a compound with moments on an open d shell can be several times too narrow."]}, "run_times": {"this_property": ["Drawing of randomly displaced supercells: 5 s on 4 vCPUs (Intel Xeon).", "r²SCAN single point, 146 runs (spin-polarised): from 24 s (66 atoms, 2×2×2 k-mesh) to 2.2 min (88 atoms, 6 k-points) on 16 vCPUs, summing to 2.3 h.", "PBEsol+U single point, 4 runs (22 atoms, spin-polarised): from 15 s (16 k-points, light settings) to 31 s (32 k-points) on 4 vCPUs (AMD EPYC), summing to 91 s.", "PBEsol+U single point (22 atoms, 128 k-points, spin-polarised): 52 s on 16 vCPUs (AMD EPYC).", "PBEsol+U search for the lowest filling of the orbitals, 2 runs (22 atoms, 12 k-points, spin-polarised, light settings): 15 to 18 s each on 4 vCPUs (AMD EPYC).", "PBEsol+U relaxation (22 atoms, 80 k-points, spin-polarised, 5 steps): 43 s on 16 vCPUs (AMD EPYC).", "PBEsol+U single point with band energies, 2 runs (22 atoms, 128 k-points, spin-polarised): 36 s (bands at 13 k-points) and 1.9 min (bands at 140 k-points) on 16 vCPUs (AMD EPYC).", "PBEsol+U DFPT permittivity and Born charges with their ground state (22 atoms, 128 k-points, 128-point k-mesh for the field's response in a reduced basis, spin-polarised): 8.0 min on 16 vCPUs (AMD EPYC).", "phono3py and FourPhonon, phonon Boltzmann transport with three-phonon scattering and randomly sampled four-phonon processes, after a fit of force constants to given forces (22 atoms, 250 three-phonon q-points): 12 min on 16 vCPUs (AMD EPYC).", "Together these used 43 vCPU-hours."]}}